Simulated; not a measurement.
{"formula": "BaPbF6", "space_group": "R-3", "property": "point defect", "of": {"defect": "F vacancy"}, "method": {"name": "DD-RSH-CAM supercell at one k-point, with the atoms held where r²SCAN left them after a search in PBEsol, and corrected for its size", "program": "VASP 6.6.1, with our DFT code for the band gap and the permittivities, and pydefect 0.10.1 for the correction", "known_error": "Seven anion vacancies' levels were 0.2 eV from measured ones on average."}, "notes": ["Charges from +1 to −1 were calculated, in a supercell of 64 atoms whose images lie 10.0 Å apart. There, at one mean-value k-point, away from Γ, VASP relaxed five defect structures with PBEsol, and then, with r²SCAN, the best at each charge that the defect held. A relaxation stops, often at its first step in the second functional, once it is predicted to gain under 4 meV more in the first or 8 meV in the second, and that gain is counted. One that runs out of steps may have up to 50 meV left. The size correction (after Kumagai and Oba) uses a static permittivity of 9.2 to 9.9 by axis.", "In our tests on seven alkali halides, DD-RSH-CAM's gap was within 0.45 eV of the measured one in five, and 0.8 and 1.3 eV too wide in the two fluorides. So this gap may be too wide, and levels may lie nearer one edge or both than is given.", "The remaining notes are on the crystal's structure and ground state.", "The gap of a halide in r²SCAN is typically 25 to 35% too narrow, by our tests."], "caution": "Some of these results are doubtful; see the notes after them.", "values": {"host_band_gap_eV": 8.47, "stable_charges": [1, -1], "further_charges_may_be_stable": true, "transition_levels": [{"charges": "+1/-1", "above_valence_band_eV": 6.09, "below_conduction_band_eV": 2.39}]}, "structure": {"cell": {"a": 7.449, "c": 7.517}, "sites": [["Ba", "3a", 0, 0, 0], ["Pb", "3b", 0, 0, 0.5], ["F", "18f", 0.059, 0.2379, 0.6768]], "relaxed_in": "r²SCAN", "starting_structure": "a calculated one from the Materials Cloud three-dimensional crystals database, as copied in the data set Massive Atomic Diversity"}, "ground_state": {"method": "r²SCAN", "program": "our DFT code", "energy_above_hull_meV_per_atom": 0, "magnetic_order": "none"}, "notes_on_the_results": {"notes": ["VASP then ran DD-RSH-CAM on three of the defect's structures and on the perfect cell, with the atoms held. Those are the states that were stable in r²SCAN or might become so, and the hybrid hasn't tested any other charge. The valence-band top is the perfect cell's highest level, moved by r²SCAN's step from its k-point to the true top, and the gap of 8.5 eV is DD-RSH-CAM's by our DFT code. These values leave out spin–orbit coupling, which widens the ground state's gap by 0.02 eV. DD-RSH-CAM's share of exact exchange falls from 100% at short range to 39% at long range, which is the inverse of the crystal's electronic permittivity, and is half way between at 0.3 Å.", "As the Fermi level rises through the gap, the defect's charge goes from +1 to −1. (+1/−1) lies 6.09 eV above the valence-band top and 2.39 eV below the conduction-band bottom. It takes more than one electron at once, but there the charge 0 lies 0.09 eV higher, so near that a negative U isn't shown.", "Counting from the valence-band top, the study from r²SCAN's energies, in HSE06's gap of 5.4 eV, has (+1/0) at 3.74 eV; (0/−1) at 3.97 eV. That puts (+1/0) 1.62 eV and (0/−1) 1.39 eV below HSE06's conduction-band bottom.", "At a charge of +1, its nearest Pb (at first 2.08 Å away) moves about 0.5 Å outwards. At a charge of −1, its nearest Pb (at first 2.08 Å away) moves about 0.35 Å inwards.", "At a charge of −1, DD-RSH-CAM leaves a force of 1.0 eV/Å, net of any in the perfect cell, on an atom, so that state might gain up to some tenths of an eV by relaxing."]}, "run_times": {"this_property": ["Our DFT code, r²SCAN DFPT permittivity and Born charges with their ground state (8 atoms, 81 k-points, further k-points of its own for the field's response): 16 s on 16 vCPUs (Intel Xeon).", "Our DFT code, RPA@r²SCAN dielectric matrix at one q-point with its ground state (8 atoms, 4 k-points, 1,081 empty bands, 150 eV screening cutoff): 15 s on 16 vCPUs (Intel Xeon).", "Our DFT code, DD-RSH-CAM single point (8 atoms, 54 k-points): 21 s on 16 vCPUs (Intel Xeon).", "Our DFT code, DD-RSH-CAM's screened stand-in single point with band energies (8 atoms, 54 k-points, bands at 2 k-points): 23 s on 16 vCPUs (Intel Xeon).", "Our DFT code, r²SCAN single point (8 atoms, 81 k-points): 6 s on 4 vCPUs (AMD EPYC).", "Our DFT code, HSE06 single point with band energies (8 atoms, 54 k-points, bands at 2 k-points): 19 s on 16 vCPUs (AMD EPYC).", "Our DFT code, r²SCAN single point with band energies (8 atoms, 160 k-points, bands at 4 k-points): 8 s on 4 vCPUs (AMD EPYC).", "Our DFT code, r²SCAN DFPT Γ-point phonons, permittivity and Born charges with their ground state (8 atoms, 81 k-points, further k-points of its own for the field's response): 16 s on 16 vCPUs (AMD EPYC).", "pydefect, finite-size charge corrections, 6 runs: 2 to 3 s each on 4 vCPUs, summing to 17 s.", "Its runs, timed or not, include those on the perfect crystal, and the semilocal search for the defect's structures."]}}